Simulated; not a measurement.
{"formula": "RbMgF3", "space_group": "P6_3/mmc", "property": "doping limits", "method": {"name": "r²SCAN supercells of the charged native defects, at one k-point, corrected for their size, and set against HSE06's band edges", "program": "VASP 6.6.1, with our DFT code for the band edges and the permittivity, and pydefect 0.10.1 for the correction", "known_error": "Where two crystals' limits differed by 0.75 eV or more, the one with the lower value had reached the higher measured carrier density in 26 of 26 p-type pairs, mostly against three oxides, and 36 of 47 n-type ones, and in wide gaps the limits can be too hopeful by 0.7 eV or more."}, "notes": ["The limits are from vacancies of Rb, Mg and F; interstitial Rb, Mg and F; the antisites F on Rb, F on Mg, Rb on F, Mg on F and Mg on Rb. Net charges are in brackets, with any spin. With its electrons paired, each is taken at its usual charges, or, if it has none, at growing charges of both signs, up to one that is too great for it, and beyond 4 only as far as its ions' full charges lead. Unpaired electrons are tried where one of those states has a level for them. A listed state needn't be the defect's stable one anywhere in the gap, and at a high charge may include carriers that the host traps beside it. The supercell has 90 atoms, and its images lie 10.1 Å apart. There, at one mean-value k-point, away from Γ, VASP relaxed 88 defect structures with PBEsol, and then, with r²SCAN, each defect's best at each charge that it held. A relaxation stops, often at its first step in the second functional, once it is predicted to gain under 4 meV more in the first or 8 meV in the second, and that gain is counted. One that runs out of steps may have up to 50 meV left. The size correction (after Kumagai and Oba) uses a static permittivity of 5.6 to 6.0 by axis.", "A limit is the Fermi level at which the first of these native defects costs nothing, and says nothing of whether a dopant dissolves or is shallow. The growth may be as rich in F as the element is at 0 K, and isn't limited by the hot gas.", "The remaining notes are on the crystal's structure and ground state.", "The gap of a halide in r²SCAN is typically 25 to 35% too narrow, by our tests."], "caution": "Some of these results are doubtful; see the notes after them.", "values": {"host_band_gap_eV": 9.3, "p_type_limit_above_valence_band_eV": 0.14, "n_type_limit_below_conduction_band_eV": 0.71, "growth_for_these_limits": "the best for each doping", "are_only_lower_bounds": true}, "structure": {"cell": {"a": 5.827, "c": 14.191}, "sites": [["Rb", "2b", 0, 0, 0.25], ["Rb", "4f", "1/3", "2/3", 0.0977], ["Mg", "2a", 0, 0, 0], ["Mg", "4f", "1/3", "2/3", 0.6528], ["F", "6h", 0.5202, 0.0404, 0.25], ["F", "12k", 0.1659, 0.3318, 0.5797]], "relaxed_in": "r²SCAN", "starting_structure": "a calculated one from the Materials Project"}, "ground_state": {"method": "r²SCAN", "program": "our DFT code", "energy_above_hull_meV_per_atom": 0, "magnetic_order": "none"}, "notes_on_the_results": {"notes": ["Aligned by the mean electrostatic potential, HSE06's valence-band top lies 1.10 eV below r²SCAN's, and its conduction-band bottom 0.19 eV above r²SCAN's, whose gap is 8.00 eV with the supercell's settings. The chemical potentials are bounded by the crystal's competing phases, calculated in our DFT code with r²SCAN at 0 K. Any lower form of its own formula is ignored.", "p-type limit: 0.14 eV, counted from the valence-band top into the gap. With the Fermi level there, the F vacancy (+) and interstitial F (+) cost nothing. This is in the growth that favours p-type doping most, with chemical potentials, counted from the elements at 0 K, of −6.07 eV for Rb, −11.44 eV for Mg and −0.06 eV for F, in equilibrium with solid RbF₃ from our own calculations.", "In that growth, with the Fermi level at the valence-band top, the formation energies, in the order in which the donors would pin it, are −0.14 eV for the F vacancy (+), −0.14 eV for interstitial F (+), 0.93 eV for Mg on Rb (+), 2.27 eV for Rb on F (2+), 2.54 eV for interstitial Mg (2+), 3.87 eV for Mg on F (3+), 3.55 eV for interstitial Rb (2+, spin 1/2), 3.00 eV for F on Mg (+), 4.22 eV for interstitial Rb (+), 8.78 eV for Mg on F (2+, spin 1/2), 9.33 eV for interstitial Mg (+, spin 1/2), 10.94 eV for Rb on F (+, spin 1/2) and 13.94 eV for Mg on F (+). Around the F vacancy (+), its 2 nearest Mg (at first 2.02 Å away) move about 0.15 Å outwards.", "n-type limit: 0.71 eV, counted from the conduction-band bottom into the gap. With the Fermi level there, the Rb vacancy (−) costs nothing. This is in the growth that favours n-type doping most, with chemical potentials, counted from the elements at 0 K, of −0.06 eV for Rb, 0.00 eV for Mg and −5.87 eV for F, in equilibrium with elemental Mg and solid Rb₄Mg₃F₁₀ from Alexandria. The limit depends on how stable solid Rb₄Mg₃F₁₀ really is, for which only a predicted structure was used.", "In that growth, with the Fermi level at the conduction-band bottom, the formation energies, in the order in which the acceptors would pin it, are −0.71 eV for the Rb vacancy (−), −1.26 eV for the Mg vacancy (2−), 0.47 eV for F on Rb (2−), 0.38 eV for the F vacancy (−), 1.67 eV for F on Mg (3−), 1.22 eV for interstitial F (−), 7.92 eV for Mg on F (3−), 5.75 eV for F on Mg (2−, spin 1/2), 6.57 eV for Mg on F (2−, spin 1/2), 5.44 eV for the Mg vacancy (−, spin 1/2), 5.68 eV for Mg on F (−), 5.87 eV for F on Rb (−, spin 1/2) and 11.56 eV for F on Mg (−). Where a defect costs more at a greater charge, by these energies it never takes that charge with the Fermi level in the gap. Around the Rb vacancy (−), its 12 nearest F (at first 2.87 to 3.03 Å away) move about 0.05 Å outwards, and its 3 nearest Mg (at first 3.45 Å away) move about 0.05 Å inwards.", "HSE06 often falls short in a gap this wide. DD-RSH-CAM, a hybrid whose exact exchange follows the crystal's screening in r²SCAN, puts the band edges 13.6 eV apart, by our DFT code and without spin–orbit coupling. With its edges in place of HSE06's, the same defects would give a p-type limit of 3.34 eV and an n-type limit of 1.82 eV. That can't be trusted across so large a difference, but the limits from HSE06 are probably too hopeful.", "F on Rb (2+), F on Rb (+), F on Mg (3+), Rb on F (4+) and Rb on F (3+) are left out, since each doesn't hold that charge here, and takes electrons from the valence band or from distant atoms. F on Rb (4−), F on Rb (3−), Rb on F (2−) and Rb on F (−) are left out, since each doesn't hold that charge here, and gives electrons to the conduction band or to distant atoms. F on Mg (2+) is left out, since it gave no energy, so a limit may in truth lie deeper in the gap. Whether a defect holds a charge was tested only in PBEsol or r²SCAN, so a state that is left out might be held with the Fermi level between r²SCAN's band edge and HSE06's. The p-type limit lies beyond r²SCAN's own band edge, so such a state could pin the Fermi level sooner. One of the runs for each of F on Rb (2+) and F on Mg (+) gave no usable energy, so a cheaper form may have been missed. A hole or an electron in a wide orbital that is made of a band's own states is taken to move with that band's edge from r²SCAN to HSE06. The formation energies above include that change, which is 0.19 eV for Rb on F (+, spin 1/2).", "A self-trapped hole in the perfect crystal, which isn't counted here, costs nothing with the Fermi level 1.78 eV above the valence-band top, so by this method it pins the Fermi level there first.", "Another form of this crystal is 4 meV per atom lower, so this one may be unstable to a distortion that this supercell can't hold."]}, "run_times": {"this_property": ["Our DFT code, r²SCAN single point (30 atoms, 32 k-points): 17 s on 4 vCPUs (AMD EPYC).", "Our DFT code, HSE06 single point (30 atoms, 32 k-points): 97 s on 16 vCPUs (AMD EPYC).", "Our DFT code, r²SCAN single point with band energies (30 atoms, 50 k-points, bands at 4 k-points): 20 s on 4 vCPUs (AMD EPYC).", "Our DFT code, r²SCAN DFPT Γ-point phonons, permittivity and Born charges with their ground state (30 atoms, 32 k-points, further k-points of its own for the field's response): 47 s on 16 vCPUs (AMD EPYC).", "pydefect, finite-size charge corrections, 111 runs: 2 to 4 s each on 4 vCPUs, summing to 4.7 min.", "Our DFT code, r²SCAN DFPT permittivity and Born charges with their ground state (30 atoms, 32 k-points, further k-points of its own for the field's response): 23 s on 16 vCPUs (Intel Xeon).", "Our DFT code, RPA@r²SCAN dielectric matrix at one q-point with its ground state (30 atoms, 4 k-points, 1,741 empty bands, 150 eV screening cutoff): 2.5 min on 16 vCPUs (Intel Xeon).", "Our DFT code, DD-RSH-CAM single point (30 atoms, 32 k-points): 2.2 min on 16 vCPUs (Intel Xeon).", "Its runs, timed or not, include those on the perfect crystal, and any on an element, but not those behind its hull of competing phases."]}}